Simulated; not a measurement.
{"formula": "SrGaF5", "space_group": "C2/c", "property": "elastic stiffness", "method": {"name": "r²SCAN, from the stresses under strains of about 1% with the atoms relaxed, at 0 K", "program": "dft", "known_error": "In our tests of r²SCAN on semiconductors and insulators without moments, the bulk modulus was typically 6% from the measured one (167 crystals), and the shear modulus 4%, mostly too high (57)."}, "notes": ["The constants are the independent ones, in Voigt's notation, with x along a and y in the plane of a and b.", "The first three moduli are a polycrystal's, as Hill's means of Reuss's and Voigt's bounds, and they give the sound speeds and the Debye temperature. The hydrostatic bulk modulus is a single crystal's, in the limit of zero pressure. The minimum conductivity is Cahill's estimate of what vibrations alone would carry in the same solid fully disordered, at high temperature, and isn't the crystal's.", "An elastically stable crystal can still have unstable vibrations.", "The remaining notes are on the crystal's structure and ground state.", "The gap of a halide in r²SCAN is typically 25 to 35% too narrow, by our tests."], "caution": "Some of these results are doubtful; see the notes after them.", "structure": {"cell": {"a": 9.259, "b": 6.655, "c": 7.779, "beta": 114.99}, "sites": [["Sr", "4e", 0, 0.4532, 0.25], ["Ga", "4a", 0, 0, 0], ["F", "4e", 0, 0.0619, 0.25], ["F", "8f", 0.0122, 0.2818, 0.9731], ["F", "8f", 0.2177, 0.0185, 0.6116]], "relaxed_in": "r²SCAN", "starting_structure": "a calculated one from the Open Quantum Materials Database"}, "values": {"bulk_modulus_GPa": 70.6, "shear_modulus_GPa": 26.4, "young_modulus_GPa": 70.4, "poisson_ratio": 0.33, "elastically_stable": true, "elastic_constants_GPa": {"C11": 158, "C12": 24.2, "C13": 53.9, "C22": 121, "C23": 52.6, "C33": 99.0, "C44": 39.2, "C55": 49.1, "C66": 17.5, "C15": 52.6, "C25": -18.4, "C35": -21.5, "C46": -13.3}, "density_g_per_cm3": 3.86, "hydrostatic_bulk_modulus_GPa": 70.1, "bulk_modulus_bounds_GPa": [70.1, 71.0], "shear_modulus_bounds_GPa": [15.1, 37.6], "universal_anisotropy_index": 7.4, "bulk_over_shear_modulus": 2.67, "young_moduli_along_x_y_z_GPa": [35.4, 90.7, 30.1], "linear_compressibilities_along_x_y_z_per_TPa": [3.11, 5.3, 5.86], "longitudinal_sound_speed_km_per_s": 5.23, "transverse_sound_speed_km_per_s": 2.62, "mean_sound_speed_km_per_s": 2.93, "debye_temperature_K": 350, "minimum_lattice_thermal_conductivity_W_per_m_K": 0.94}, "ground_state": {"method": "r²SCAN", "program": "dft", "energy_above_hull_meV_per_atom": 34, "magnetic_order": "none"}, "notes_on_the_results": {"notes": ["The crystal is so anisotropic that its polycrystal's shear modulus, and what follows from that, is only a rough guide.", "The remaining notes are on the crystal's structure and ground state.", "The crystal lies 34 meV per atom above another structure of this formula, one built by analogy with a form of SrAlF₅, in space group P2_1/c."]}, "run_times": {"this_property": ["r²SCAN relaxation in a fixed cell for the elastic constants, 9 runs (14 atoms, 100 k-points): from 7 s (1 step) to 26 s (5 steps) on 16 vCPUs (AMD EPYC), summing to 2.5 min."]}}